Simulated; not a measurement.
{"formula": "FeNi7", "space_group": "Fm-3m", "property": "surface energy and work function", "of": {"face": "(1 1 1)", "terminations": ["FeNi3, with 4 Ni at 2.02 Å beneath it as cut", "4 Ni, with FeNi3 at 2.02 Å beneath it as cut"]}, "method": {"name": "r²SCAN on a slab", "program": "dft", "known_error": "In our r²SCAN tests on four faces of Fe and Ni, work functions were 0.25 to 1.0 eV too low, and Fe's mean surface energy matched measurement; other magnets' are untested."}, "notes": ["The slab was started in the crystal's magnetic order, and no other was tried at the face.", "The surface stress is rough: in our test on one face of a metal, it went from 0.8 to 1.9 N/m with the mesh and the thickness.", "The moments are sizes, for each element's outermost atoms, however deep those lie. Each is within a sphere whose radius is about 0.4 of its atom's shortest bond, so a change in that bond at the face changes the value by that alone.", "The cut breaks 42.5 Ni–Ni (2.47 Å) and 14.2 Fe–Ni (2.47 Å) bonds per nm², for the two new faces together.", "The slab's two sides differ, so its energy and stress are their means, and any pair of numbers is in the order of the terminations.", "The slab is bare and stoichiometric. A learned potential (PET-OMat) chose its cut and starting positions, from which r²SCAN relaxed it, with its middle held. A reconstruction may have been missed, and no other thickness was tried.", "The remaining notes are on the crystal's structure and ground state.", "r²SCAN puts the magnetic metals Cr, Fe and Co too low in energy beside many of their compounds, so one that has been made can seem unstable, most of all where that element is among its competing phases.", "r²SCAN can give a metal moments that are too large, or that the real one lacks, and can choose the wrong order."], "values": {"mean_surface_energy_J_per_m2": 2.17, "work_function_eV": [5.07, 4.83], "mean_tensile_surface_stress_averaged_over_directions_N_per_m": 2.3, "outer_atoms_move_out_from_slab_middle_A": [{"Fe": 0.04, "Ni": -0.05}, {"Ni": -0.04}], "moment_within_spheres_of_topmost_atoms_μB": [{"Fe": 3.27, "Ni": 0.81}, {"Fe": 3.15, "Ni": 0.86}], "their_moment_within_spheres_in_the_crystal_μB": [{"Fe": 3.13, "Ni": 0.78}, {"Fe": 3.13, "Ni": 0.78}]}, "structure": {"cell": {"a": 6.991}, "sites": [["Fe", "4a", 0, 0, 0], ["Ni", "4b", 0.5, 0.5, 0.5], ["Ni", "24d", 0, 0.25, 0.25]], "relaxed_in": "r²SCAN", "starting_structure": "a calculated one from the Alexandria database", "slab": {"atoms": 24, "thickness_A": 12.1, "surface_cell": {"a": 4.94, "b": 4.94, "gamma": 120.0}}}, "ground_state": {"method": "r²SCAN", "program": "dft", "energy_above_hull_meV_per_atom": 17, "magnetic_order": "ferromagnetic"}, "run_times": {"this_property": ["The learned potential PET-OMat, first guess at the structure, which DFT may not use (8 atoms): 9 s on 4 vCPUs (AMD EPYC).", "The learned potential PET-OMat, screening and relaxations of candidate slabs, 3 runs (at most 96 atoms): from 18 s (1 face) to 41 s (7 faces) on 16 vCPUs, summing to 99 s.", "r²SCAN relaxation in a fixed cell, 2 runs (24 atoms, 64 k-points, spin-polarised, cell with vacuum, 4 steps): 2.8 to 5.3 min each on 4 vCPUs (Intel Xeon).", "r²SCAN single point, 5 runs (spin-polarised): from 2.1 min (24 atoms, 121 k-points, cell with vacuum) to 15 min (8 atoms, 2,376 k-points) on 4 vCPUs, summing to 25 min.", "r²SCAN relaxation in a fixed cell, 2 runs (40 atoms, 48 k-points, spin-polarised, cell with vacuum, 4 steps): 2.4 to 5.1 min each on 16 vCPUs.", "r²SCAN single point, 2 runs (40 atoms, 88 k-points, spin-polarised, cell with vacuum): 3.2 min each on 16 vCPUs (AMD EPYC).", "Together these used 6.4 vCPU-hours.", "These runs were for 4 cuts of its faces together."]}}